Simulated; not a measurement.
{"formula": "PtAu2Sn2Bi2", "space_group": "C2/m", "property": "Mössbauer parameters", "of": {"nucleus": "197Au"}, "method": {"name": "r²SCAN", "program": "dft", "known_error": "Those of linear gold(I) were 11 to 38% too small, and those of square-planar gold(III) up to 1.9 mm/s off, most of all where the measured one is near zero."}, "notes": ["Spin–orbit coupling is left out, which can move the gradients at and beside Pt, Au, Sn and Bi. In our tests it moved some heavy elements' by next to nothing, and Bi's in Bi₂Se₃ by over half.", "The line was fitted to shifts from −1.47 to +2.45 mm/s, so one outside that range may be further off."], "values": {"sites": {"Au": {"isomer_shift_mm_per_s": null, "quadrupole_splitting_mm_per_s": 0.98, "Vzz_1e21_V_per_m2": 9.17, "asymmetry": 0.15, "Vzz_axis": "at 78° to its shortest bond (to Sn)"}}}, "structure": {"cell": {"a": 12.512, "b": 4.184, "c": 8.769, "beta": 131.95}, "sites": [["Pt", "2a", 0, 0, 0], ["Au", "4i", 0.1154, 0, 0.7199], ["Sn", "4i", 0.4104, 0, 0.0873], ["Bi", "4i", 0.2787, 0, 0.3783]], "relaxed_in": "r²SCAN", "starting_structure": "a calculated one from the Alexandria database"}, "ground_state": {"method": "r²SCAN", "program": "dft", "energy_above_hull_meV_per_atom": 77, "magnetic_order": "none"}, "notes_on_the_results": {"notes": ["The parameters are for atoms at rest. Velocities are for the γ ray of 77.3 keV. The splitting has the sign of eQVzz, for the ground level's tabulated quadrupole moment Q of +547 mb (Stone, IAEA, INDC(NDS)-0833, 2021).", "At Au the isomer shift comes out as +3.70 mm/s.", "By Löwdin's projections in the DFT code, Au's d orbitals hold 9.65 electrons, and dxy + dx²−y² − (dxz + dyz)/2 − dz² is −0.03, with z along the axis of Vzz. These counts move charge from anions to cations, so they compare only between sites with like neighbours, and to about 0.03 electron. A positive imbalance makes Vzz more positive, but uneven p orbitals, which aren't counted, often outweigh it.", "The isomer shift is against a source in Pt, from the density at the nucleus by a straight line that is fitted to the measured shifts of 12 sites. It misses those by nearly a fifth of their range, so the shift isn't given as a value.", "The remaining notes are on the crystal's structure and ground state.", "The crystal's relaxation began in space group P-1 with 7 atoms in the primitive cell, and ended within 0.03 Å of the higher symmetry of space group C2/m."]}, "run_times": {"this_property": ["r²SCAN single point with electric field gradients (7 atoms, 2,640 k-points): 83 s on 16 vCPUs (Intel Xeon).", "r²SCAN single point with electric field gradients on a coarser k-mesh as a check (7 atoms, 1,200 k-points): 62 s on 16 vCPUs (Intel Xeon).", "r²SCAN single point (7 atoms, 540 k-points): 20 s on 16 vCPUs (AMD EPYC).", "Together these used 44 vCPU-minutes."]}}